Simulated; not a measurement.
{"formula": "Ba3Ir", "space_group": "P6_3/mcm", "property": "magnetic moments under pressure", "method": {"name": "r²SCAN+rVV10, from cells of slightly less and more volume with the shape and atoms relaxed, at 0 K", "program": "dft", "known_error": "In our tests of r²SCAN on three strongly magnetic metals, the net moment's fall with pressure was within 12% of the measured one in two of them, but three times too small in YFe₂, and in 29 crystals whose d ln m/d ln V was 1 or more, another meta-GGA found no magnetic order in half, and typically differed by a factor of two in the rest."}, "notes": ["Its molecules, chains or layers are only weakly bound to one another, so the modulus, and any slope per GPa, is rough.", "The values leave out spin–orbit coupling."], "caution": "The crystal's structure or ground state is in some doubt; see the notes after the results.", "structure": {"cell": {"a": 7.732, "c": 7.557}, "sites": [["Ba", "6g", 0.3048, 0, 0.25], ["Ir", "2b", 0, 0, 0]], "relaxed_in": "r²SCAN+rVV10", "starting_structure": "a calculated one from the Alexandria database"}, "values": {"log_moment_slope_with_log_volume": -5.55, "hydrostatic_bulk_modulus_GPa": 9.4}, "ground_state": {"method": "r²SCAN+rVV10", "program": "dft", "energy_above_hull_meV_per_atom": 48, "magnetic_order": "ferromagnetic", "kind_of_order_is_decided_in_this_method": false}, "notes_on_the_results": {"notes": ["With 2% less and more volume (steps of 0.02 in ln V), and the shape and atoms relaxed, in the same magnetic order, the pressure changes by +0.20 and −0.18 GPa, which is a bulk modulus of 9.4 GPa. Each 1% of volume changes a by 0.40% and c by 0.20%.", "The integral of the spin density's size, which is 0.10 μB per atom, changes by +10.75% when squeezed and by −11.44% when stretched, so d ln m/d ln V is −5.55. The net moment changes by +0.032 and −0.031 μB per formula unit.", "The remaining notes are on the crystal's structure and ground state.", "The magnetic order is undecided, since no order with opposed spins was tried. DFT often gives a metal weak moments that the real one lacks, so this one's may not be real.", "The moments vanish in a run with spin–orbit coupling, so the magnetic order that is given may exist only without it."]}, "run_times": {"this_property": ["r²SCAN+rVV10 relaxation in a fixed cell, 5 runs (8 atoms, 7×7×7 k-mesh, spin-polarised): from 23 s (1 step) to 57 s (3 steps) on 16 vCPUs, summing to 3.3 min."]}}